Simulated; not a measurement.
{"formula": "CsLiSnBr6", "space_group": "P312", "property": "refractive index and optical absorption", "method": {"name": "r²SCAN+rVV10 by independent particles, moved to HSE06's gap, without excitons, local fields, phonons or spin–orbit coupling", "program": "dft", "known_error": "In our tests on 54 crystals with direct gaps over 1.2 eV, it missed the refractive index measured below the gap by 3% on average, while Abbe numbers were about a quarter too high, and absorption near the edge was often only half the measured."}, "notes": ["The onsets share the error of HSE06's gap. In our tests on 31 oxides and halides of Zn, Cd, Ga, In, Ge, Sn or Sb, HSE06's gap was nearly always narrower than the measured one, by 0.55 eV on average.", "The remaining notes are on the crystal's structure and ground state.", "The gap of a halide in r²SCAN+rVV10 is typically 25 to 35% too narrow, by our tests."], "caution": "Some of these results are doubtful; see the notes after them.", "structure": {"cell": {"a": 6.845, "c": 8.153}, "sites": [["Cs", "1a", 0, 0, 0], ["Li", "1d", "1/3", "2/3", 0.5], ["Sn", "1f", "2/3", "1/3", 0.5], ["Br", "6l", 0.3662, 0.0091, 0.6856]], "relaxed_in": "r²SCAN+rVV10", "starting_structure": "a calculated one from the Alexandria database"}, "values": {"refractive_index_at_long_wavelengths": 1.79, "electronic_permittivity": 3.22, "refractive_index_at_589_nm": 1.85, "refractive_index_at_589_nm_by_polarisation": {"across c": 1.87, "along c": 1.83}, "birefringence_at_long_wavelengths": 0.019, "birefringence_at_589_nm": 0.035, "abbe_number": 16, "onset_of_direct_absorption_at_1_per_μm_eV": 3.22, "onset_above_band_gap_eV": 0.07, "onset_of_direct_absorption_at_10_per_μm_eV": 3.41, "direct_absorption_at_589_nm_per_μm": 0, "efficiency_of_an_ideal_solar_cell_0.5_μm_thick_by_direct_absorption_percent": 2.7}, "ground_state": {"method": "r²SCAN+rVV10", "program": "dft", "energy_above_hull_meV_per_atom": 74, "magnetic_order": "none"}, "notes_on_the_results": {"notes": ["Every transition is moved up by 0.71 eV, which makes the least direct gap 3.19 eV, as in HSE06. The band gap in HSE06 is 3.15 eV, and without phonons nothing is absorbed between the two.", "The transition across r²SCAN+rVV10's least direct gap, at Γ, is weak: its Kane energy 2|p|²/m is 0.02 eV, as a mean over polarisations (0.03 across c and 0.00 along c). That is summed over the 2 transitions within about 0.03 eV of the lowest. The first transition at that point whose mean Kane energy is 1 eV or more lies 0.05 eV higher.", "Some polarisation reaches 1 per μm at 3.21 eV, and at 3.34 eV all of them do, a spread of 0.13 eV. By axis, it is first reached at 3.21 eV across c and 3.34 eV along c.", "Up to 10 eV, the mean ε₂, smoothed by 0.1 eV, has peaks of 1.3 at 3.9 eV, 6.1 at 6.3 eV and 5.4 at 7.9 eV.", "Sunlight (AM1.5G) offers 1.2 mA/cm² above the band gap of 3.15 eV, of which a film 500 nm thick on a mirror, with no reflection at its front, absorbs 1.0. With only the radiative loss of a perfect absorber with that gap, a film's efficiency would be 2.7%.", "Spin–orbit coupling, which is left out, narrows the least direct gap by 0.17 eV, and may move the onsets by as much."]}, "run_times": {"this_property": ["HSE06 single point with band energies (9 atoms, 48 k-points, bands at 5 k-points): 40 s on 16 vCPUs (Intel Xeon).", "r²SCAN+rVV10 single point with independent-particle optics (9 atoms, 4×4×4 k-mesh, 91 bands, k·p interpolation between the k-points): 74 s on 4 vCPUs (Intel Xeon).", "r²SCAN+rVV10 single point with independent-particle optics (9 atoms, 4×4×4 k-mesh, 1 k-point for the optics, 20 empty bands): 44 s on 4 vCPUs (Intel Xeon).", "Together these used 19 vCPU-minutes."]}}